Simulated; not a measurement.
{"formula": "C10H17NO6", "space_group": "P2_1", "property": "band gap", "method": {"name": "HSE06, without phonons or spin–orbit coupling, but for the values that name the coupling", "program": "dft", "known_error": "In our tests on crystals of molecules or rare-gas atoms, HSE06's gap was 2 to 4.6 eV narrower than our G₀W₀'s and 3.8 narrower than one measured band gap, though 0.3 above one edge of absorption."}, "notes": ["Coordinates of k are in the reciprocal axes of the conventional cell."], "values": {"band_gap_eV": 6.29, "gap_type": "indirect", "valence_top_at": "zone-boundary point k = (0.5, 0, 0)", "conduction_bottom_at": "Γ", "least_direct_gap_eV": 6.34, "least_direct_gap_at": "zone-boundary point k = (0.5, 0, −0.5)", "band_gap_with_spin_orbit_eV": 6.29}, "structure": {"cell": {"a": 6.063, "b": 6.639, "c": 13.55, "beta": 100.23}, "sites": [["C", "2a", 0.0264, 0, 0.3579], ["C", "2a", 0.0352, 0.4634, 0.7534], ["C", "2a", 0.0773, 0.09, 0.793], ["C", "2a", 0.1796, 0.5204, 0.5915], ["C", "2a", 0.196, 0.29, 0.7831], ["C", "2a", 0.2156, 0.6272, 0.9796], ["C", "2a", 0.2864, 0.7301, 0.5955], ["C", "2a", 0.3056, 0.5643, 0.887], ["C", "2a", 0.3726, 0.266, 0.7155], ["C", "2a", 0.4636, 0.1474, 0.1169], ["H", "2a", 0.0175, 0.6065, 0.146], ["H", "2a", 0.0491, 0.563, 0.9768], ["H", "2a", 0.1068, 0.2888, 0.3387], ["H", "2a", 0.118, 0.9393, 0.2152], ["H", "2a", 0.1234, 0.87, 0.3907], ["H", "2a", 0.1257, 0.4894, 0.5114], ["H", "2a", 0.1557, 0.8436, 0.5765], ["H", "2a", 0.2021, 0.972, 0.8118], ["H", "2a", 0.2191, 0.5841, 0.2934], ["H", "2a", 0.2039, 0.7911, 0.9816], ["H", "2a", 0.3262, 0.579, 0.0479], ["H", "2a", 0.3485, 0.114, 0.0474], ["H", "2a", 0.3796, 0.7641, 0.6703], ["H", "2a", 0.4007, 0.0832, 0.1806], ["H", "2a", 0.4214, 0.1993, 0.4441], ["H", "2a", 0.4642, 0.3399, 0.5851], ["H", "2a", 0.4719, 0.3106, 0.1264], ["O", "2a", 0.0669, 0.536, 0.2976], ["O", "2a", 0.1685, 0.1695, 0.3777], ["O", "2a", 0.1572, 0.6315, 0.7988], ["O", "2a", 0.3035, 0.3478, 0.8813], ["O", "2a", 0.4282, 0.7412, 0.523], ["O", "2a", 0.4672, 0.6503, 0.2568], ["N", "2a", 0.3472, 0.3679, 0.6293]], "relaxed_in": "r²SCAN+rVV10", "starting_structure": "a measured one from the Crystallography Open Database"}, "ground_state": {"method": "r²SCAN+rVV10", "program": "dft", "energy_above_hull_meV_per_atom": 186, "band_gap_eV": 5.06, "magnetic_order": "none"}, "notes_on_the_results": {"notes": ["Spin–orbit coupling doesn't change the gap in r²SCAN on this structure, and so is taken not to change HSE06's."]}, "run_times": {"this_property": ["HSE06 single point with band energies (68 atoms, 12 k-points, bands at 7 k-points): 58 s on 16 vCPUs (Intel Xeon).", "r²SCAN single point, 2 runs (68 atoms): 16 s (24 k-points) and 37 s (72 k-points) on 16 vCPUs (Intel Xeon).", "r²SCAN single point with band energies, 2 runs (68 atoms, 24 k-points): 41 s (bands at 26 k-points) and 45 s (bands at 55 k-points) on 16 vCPUs (Intel Xeon).", "r²SCAN+SOC single point with band energies (68 atoms, 24 k-points, with a search for the band edges over many further k-points): 2.5 min on 16 vCPUs (Intel Xeon).", "Together these used 93 vCPU-minutes.", "Of these, the runs added for a study of the band edges with spin–orbit coupling (methods run: r²SCAN, r²SCAN+SOC) used 77 vCPU-minutes.", "A calculation may also rest on runs that weren't added for it."]}}